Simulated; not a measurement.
{"formula": "PbSb2Te4", "space_group": "R-3m", "property": "surface energy and band edges", "of": {"face": "(1 0 -1 10)", "termination": "Te, with Sb at 0.15 Å beneath it as cut"}, "method": {"name": "r²SCAN+rVV10 on a slab, with HSE06 for the band edges that are marked so", "program": "dft", "known_error": "In our tests on ten faces, ionisation energies were on average 0.4 eV off in HSE06 and 0.8 in r²SCAN, and up to 1.1 and 1.7 too low (MgO), and seven faces' affinities 0.3 and 0.4 eV off on average, and up to 0.9 and 1.2; the surface energy is untested."}, "notes": ["Layers, chains or molecules can stay where the learned potential left them, with forces under the limit, so the outer atoms' moves are unsure.", "The cut breaks 4.8 Sb–Te (3.01 to 3.19 Å) and 2.4 Pb–Te (3.21 Å) bonds per nm², for the two new faces together.", "The slab is bare and stoichiometric. A learned potential (PET-OMat) chose its cut and starting positions, from which r²SCAN+rVV10 relaxed it, with its middle held. A reconstruction may have been missed.", "The remaining notes are on the crystal's structure and ground state.", "Without spin–orbit coupling, the gap in r²SCAN+rVV10 of a compound of Pb, Bi or Po can be far wider than the real one, as it is in PbTe and Bi₂Te₃.", "With spin–orbit coupling a gap in r²SCAN+rVV10 is usually too narrow, so it needn't be nearer the real one than the gap without."], "caution": "Some of these results are doubtful; see the notes after them.", "values": {"surface_energy_J_per_m2": 0.34, "ionisation_energy_eV": 4.5, "electron_affinity_eV": 4.03, "ionisation_energy_hse06_eV": 4.58, "electron_affinity_hse06_eV": 3.96, "gap_at_face_eV": 0.48, "tensile_surface_stress_averaged_over_directions_N_per_m": 0.0, "outer_atoms_move_out_from_slab_middle_A": {"Te": -0.1}}, "structure": {"cell": {"a": 4.363, "c": 42.3}, "sites": [["Pb", "3a", 0, 0, 0], ["Sb", "6c", 0, 0, 0.4265], ["Te", "6c", 0, 0, 0.132], ["Te", "6c", 0, 0, 0.2862]], "relaxed_in": "r²SCAN+rVV10", "starting_structure": "a calculated one from the Materials Project", "slab": {"atoms": 42, "thickness_A": 16.9, "surface_cell": {"a": 4.36, "b": 18.91, "gamma": 90.0}}}, "ground_state": {"method": "r²SCAN+rVV10", "program": "dft", "energy_above_hull_meV_per_atom": 7, "magnetic_order": "none"}, "notes_on_the_results": {"notes": ["The surface stress isn't converged with thickness: a thinner slab gives -0.2 N/m.", "The values leave out spin–orbit coupling, which takes the crystal's gap from 0.48 to 0.00 eV, and can move both band edges. If it inverts the bands, the real face may have states that cross the gap."]}, "run_times": {"this_property": ["The learned potential PET-OMat, first guess at the structure, which DFT may not use (7 atoms): 8 s on 4 vCPUs (AMD EPYC).", "The learned potential PET-OMat, screening and relaxations of candidate slabs, 3 runs (at most 128 atoms): from 58 s (1 face) to 1.9 min (15 faces) on 16 vCPUs, summing to 3.9 min.", "r²SCAN+rVV10 relaxation in a fixed cell (7 atoms, 36 k-points, cell with vacuum, 4 steps): 9 s on 4 vCPUs (AMD EPYC 9R45).", "r²SCAN+rVV10 single point, 2 runs (7 atoms): 5 s (49 k-points, cell with vacuum) and 13 s (147 k-points) on 4 vCPUs (Intel Xeon 6975P-C).", "r²SCAN+rVV10 relaxation in a fixed cell, 7 runs (cell with vacuum): from 10 s (14 atoms, 36 k-points, 4 steps) to 6.6 min (84 atoms, 6 k-points, 7 steps) on 16 vCPUs, summing to 12 min.", "r²SCAN+rVV10 single point, 5 runs: from 9 s (7 atoms, 16 k-points, cell with vacuum) to 28 s (28 atoms, 4 k-points, cell with vacuum) on 4 vCPUs, summing to 93 s.", "r²SCAN+rVV10 single point, 9 runs: from 11 s (14 atoms, 80 k-points) to 83 s (84 atoms, 8 k-points, cell with vacuum) on 16 vCPUs, summing to 5.7 min.", "r²SCAN+rVV10 single point with band energies, 4 runs (cell with vacuum): from 10 s (14 atoms, 49 k-points, bands at 16 k-points) to 3.6 min (84 atoms, 8 k-points, bands at 14 k-points) on 16 vCPUs (AMD EPYC), summing to 6.2 min.", "r²SCAN+rVV10 single point with band energies (7 atoms, 100 k-points, bands at 1 k-point): 8 s on 4 vCPUs (Intel Xeon).", "HSE06 single point with band energies (7 atoms, 100 k-points, bands at 5 k-points): 23 s on 16 vCPUs (AMD EPYC).", "HSE06 single point, 4 runs (cell with vacuum): from 11 s (7 atoms, 16 k-points) to 4.0 min (56 atoms, 4 k-points) on 16 vCPUs (AMD EPYC), summing to 7.5 min.", "Together these used 9.7 vCPU-hours.", "These runs were for 4 cuts of its faces together."]}}